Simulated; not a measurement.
{"formula": "Nb2O2(SO4)3", "space_group": "Pna2_1", "property": "point defect", "of": {"defect": "N on O's site", "site": ["O", "4a", 0.2121, 0.4693, 0.0445]}, "method": {"name": "HSE06 supercell at one k-point, with the atoms held where r²SCAN left them after a search in PBEsol, and corrected for its size", "program": "VASP 6.6.1, with our DFT code for the band gap and the permittivities, and pydefect 0.10.1 for the correction"}, "notes": ["Charges from +3 to −1 were calculated, in a supercell of 76 atoms whose images lie 8.7 Å apart. There, at one mean-value k-point, away from Γ, VASP relaxed 19 defect structures with PBEsol, and then, with r²SCAN, the best at each charge that the defect held. A relaxation stops, often at its first step in the second functional, once it is predicted to gain under 4 meV more in the first or 8 meV in the second, and that gain is counted. One that runs out of steps may have up to 50 meV left. The size correction (after Kumagai and Oba) uses a static permittivity of 5.2 to 10.8 by axis. Of three sites it is on the one that is lowest at a charge of −1, by 0.05 and 1.15 eV in PBEsol. Its other charges were started only there, and on another site its levels may differ. Of the 14 sites that O has, only three were calculated.", "Only the nearest neighbours are listed, so longer bonds may be left out.", "The remaining notes are on the crystal's structure and ground state.", "In a wide-gap oxide of Ti, V, Nb, Ta, Mo or W, the gap in r²SCAN is typically 0 to 15% below the measured edge of absorption, by our tests."], "caution": "Some of these results are doubtful; see the notes after them.", "structure": {"cell": {"a": 9.964, "b": 11.889, "c": 8.686}, "sites": [["Nb", "4a", 0.0646, 0.1242, 0], ["Nb", "4a", 0.1193, 0.6205, 0.0459], ["S", "4a", 0.0542, 0.1392, 0.4323], ["S", "4a", 0.1675, 0.496, 0.6546], ["S", "4a", 0.2413, 0.3562, 0.1101], ["O", "4a", 0.0074, 0.0389, 0.5185], ["O", "4a", 0.0386, 0.7667, 0.9661], ["O", "4a", 0.0533, 0.4615, 0.5463], ["O", "4a", 0.0581, 0.1161, 0.2694], ["O", "4a", 0.0691, 0.1312, 0.8069], ["O", "4a", 0.1141, 0.5739, 0.7689], ["O", "4a", 0.1234, 0.6497, 0.2348], ["O", "4a", 0.1282, 0.8218, 0.5386], ["O", "4a", 0.137, 0.281, 0.0421], ["O", "4a", 0.1869, 0.1733, 0.4917], ["O", "4a", 0.2121, 0.4693, 0.0445], ["O", "4a", 0.2368, 0.3996, 0.7109], ["O", "4a", 0.2425, 0.3546, 0.2736], ["O", "4a", 0.2459, 0.0627, 0.0427]], "relaxed_in": "r²SCAN", "starting_structure": "a measured one from the Crystallography Open Database"}, "values": {"host_band_gap_eV": 4.75, "stable_charges": [3, 2, 1, 0, -1], "transition_levels": [{"charges": "+3/+2", "above_valence_band_eV": 0.07, "below_conduction_band_eV": 4.68}, {"charges": "+2/+1", "above_valence_band_eV": 1.74, "below_conduction_band_eV": 3.01}, {"charges": "+1/0", "above_valence_band_eV": 2.02, "below_conduction_band_eV": 2.73}, {"charges": "0/-1", "above_valence_band_eV": 2.28, "below_conduction_band_eV": 2.46}]}, "ground_state": {"method": "r²SCAN", "program": "our DFT code", "energy_above_hull_meV_per_atom": 0, "magnetic_order": "none"}, "notes_on_the_results": {"notes": ["VASP then ran HSE06 on five of the defect's structures and on the perfect cell, with the atoms held. Those are the states that were stable in r²SCAN or might become so, and the hybrid hasn't tested any other charge. The valence-band top is the perfect cell's highest level, moved by r²SCAN's step from its k-point to the true top, and the gap of 4.7 eV is HSE06's by our DFT code.", "As the Fermi level rises through the gap, the defect's charge goes from +3 to +2, then +1, then 0, then −1. (+3/+2) lies 0.07 eV above the valence-band top and 4.68 eV below the conduction-band bottom. (+2/+1) lies 1.74 eV above the valence-band top and 3.01 eV below the conduction-band bottom. (+1/0) lies 2.02 eV above the valence-band top and 2.73 eV below the conduction-band bottom. (0/−1) lies 2.28 eV above the valence-band top and 2.46 eV below the conduction-band bottom.", "Counting from the valence-band top, the study from r²SCAN's energies, in the same gap, has (+3/+2) at 0.25 eV; (+2/0) at 1.82 eV; (0/−1) at 2.33 eV.", "At a charge of −1, it has 1 S at 1.49 Å and 1 Nb at 1.88 Å, where O had 1 S at 1.49 Å and 1 Nb at 2.02 Å. At a charge of 0, with one unpaired electron and 54% of the atoms' spin on one N, it has 1 S at 1.54 Å and 1 Nb at 2.01 Å, where O had 1 S at 1.49 Å and 1 Nb at 2.02 Å, and lies 0.3 Å off the site. At a charge of +1, it has 1 O at 1.46 Å, 1 S at 1.62 Å and 1 Nb at 2.14 Å, where O had 1 S at 1.49 Å and 1 Nb at 2.02 Å, and lies 0.7 Å off the site, and 2 O atoms have moved 0.7 to 0.9 Å towards the defect's site. At a charge of +2, with one unpaired electron and 88% of the atoms' spin on one N and one O, it has 1 O at 1.32 Å, 1 S at 1.69 Å and 1 Nb at 2.11 Å, where O had 1 S at 1.49 Å and 1 Nb at 2.02 Å, and lies 0.3 Å off the site, and one O atom has moved 1.4 Å towards the defect's site. At a charge of +3, it has 1 O at 1.22 Å, where O had 1 S at 1.49 Å and 1 Nb at 2.02 Å (of which 1 Nb is now 2.23 Å away and 1 S is now 1.79 Å away), and lies 0.4 Å off the site, and one O atom has moved 1.5 Å towards the defect's site.", "At a charge of +3, HSE06 leaves a force of 1.8 eV/Å, net of any in the perfect cell, on an atom, so that state might gain up to some tenths of an eV by relaxing.", "That near the valence-band top, and at so high a charge, (+3/+2) may not lie in the gap at all, given the error of the correction for the cell's size.", "In the study in r²SCAN, the last hole at a charge of +3 is bound hardly more deeply, if at all, than one that traps itself in the perfect crystal, which gains 1.02 eV with its self-interaction avoided. So it may belong or pass to the host, and that charge may not be stable. In such a compound of Nb, HSE06's gap may be too wide as well as too narrow, and the levels' depths err with it."], "on_the_method": {"known_error": "Only two deep acceptors' levels were checked, which were 0.06 and 0.13 eV deeper than measured."}}, "run_times": {"this_property": ["Our DFT code, r²SCAN single point (76 atoms, 12 k-points): 90 s on 4 vCPUs (Intel Xeon Platinum 8124M).", "Our DFT code, HSE06 single point with band energies (76 atoms, 4 k-points, bands at 3 k-points): 6.2 min on 32 vCPUs (Intel Xeon).", "Our DFT code, r²SCAN single point with band energies (76 atoms, 24 k-points, bands at 4 k-points): 94 s on 4 vCPUs (Intel Xeon 6975P-C).", "Our DFT code, r²SCAN DFPT Γ-point phonons, permittivity and Born charges with their ground state (76 atoms, 12 k-points, further k-points of its own for the field's response): 11 min on 16 vCPUs (Intel Xeon 6975P-C).", "pydefect, finite-size charge corrections, 24 runs: 2 to 3 s each on 4 vCPUs, summing to 54 s.", "Its runs, timed or not, include those on the perfect crystal, and the semilocal search for the defect's structures."]}}